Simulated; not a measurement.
{"material": "amorphous Hf₀.₅In₀.₅O₁.₅N₀.₁₇ on GaN", "family": "amorphous insulators on GaN and silicon carbide", "design": {"channel": "GaN", "host": "Hf", "guest": "In", "share": 0.5, "nitrogen": 0.1}, "what": "one cell of amorphous Hf₀.₅In₀.₅O₁.₅N₀.₁₇", "formula": "Hf21In21N7O63", "method": "Quenched from the melt with the learned potential PET-MAD, which also gave the vibrations, and relaxed with its cell in r²SCAN (our DFT code). The gap with vibrations is from one snapshot, so its difference from the gap at rest is noisy. A gap is at Γ. It passes over one filled level for every 20 anions, and up to as many empty ones that are spread over fewer than ten atoms. The optical permittivity is from r²SCAN in VASP.", "check_against_measurements": {"summary": "Barriers for holes were compared with 18 photoemission values from three groups, mostly of simple oxides on GaN. A change of insulator within one group's values was 0.63 eV off, against 1.03 eV for predicting no change, but among the metal oxides alone it was hardly better than predicting no change. Barriers for electrons failed the same check (1.6 eV off, no better than no change), and oxynitrides, the interface's own dipole and the other properties are unchecked.", "properties": {"barrier for holes": {"bar": "missed, with an error in a change of 0.63 eV, where 0.5 was allowed and predicting no change gives 1.03", "least_change_taken_as_resolved": "0.65 eV"}}, "failed": {"barrier for electrons": "an error in a change of 1.63 eV, against a bar of 0.50 and 1.60 for predicting no change"}}, "known_limit": "Against 12 measured cases on GaN and SiC, ten of this method's conduction edges were within about 0.8 eV, as often high as low. MgO's was about 3 eV too low, and that of an oxide of Al and Ti 1.5 eV too high. So a change in the barrier for electrons between insulators was no better than predicting none.", "caveats": ["By our own rule, a cell is partly crystallised if its cations' strongest Bragg peak is over half a perfect crystal's. Glassy ones have 0.15 to 0.4 of it, and some lie between.", "The hybrid's gaps of these glasses can miss those of real films by about 2 eV either way. Silica's is 9.9 eV against a measured 8.9 (Afanas'ev and Stesmans, 2000), and MgO's barriers on GaN are 2.3 eV for holes and 0.1 for electrons, against a measured 1.2 and 2.8 (Supardan and colleagues, 2019)."], "quench_ps": 14.1, "partly_crystallised": false, "density_g_cm3": 7.827, "optical_permittivity_zz": 4.444, "gap_ev": {"r2scan": 2.409, "hse06": 3.271, "dielectric_dependent_pbe0": 3.796, "dielectric_dependent_pbe0_with_vibrations": 3.609}, "cations": {"Hf": {"anions_around": 6.19, "median_bond_angstrom": 2.111}, "In": {"anions_around": 5.095, "median_bond_angstrom": 2.155}}, "largest_force_left_ev_angstrom": 0.028, "structure_from_learned_potential": {"lattice_angstrom": [[11.531, 0.0, 0.0], [0.0, 11.531, 0.0], [0.0, 0.0, 11.531]], "sites_fractional": [["O", 0.6531, 0.9803, 0.4448], ["O", 0.3252, 0.8646, 0.872], ["O", 0.9816, 0.9612, 0.8736], ["O", 0.3033, 0.9968, 0.3087], ["Hf", 0.2616, 0.951, 0.1457], ["Hf", 0.5404, 0.2644, 0.8088], ["Hf", 0.4035, 0.7593, 0.747], ["In", 0.9345, 0.6099, 0.918], ["O", 0.5511, 0.8377, 0.8137], ["O", 0.8056, 0.7026, 0.4272], ["N", 0.5175, 0.4557, 0.5857], ["In", 0.1855, 0.1132, 0.9277], ["O", 0.6794, 0.3649, 0.7692], ["O", 0.4166, 0.8983, 0.6292], ["O", 0.2311, 0.297, 0.7249], ["In", 0.5249, 0.2908, 0.5102], ["Hf", 0.6734, 0.7262, 0.8823], ["O", 0.431, 0.3926, 0.8249], ["N", 0.1886, 0.0479, 0.7594], ["Hf", 0.1238, 0.3645, 0.8405], ["O", 0.2959, 0.5759, 0.374], ["Hf", 0.9695, 0.0127, 0.2702], ["O", 0.013, 0.8413, 0.6761], ["Hf", 0.4716, 0.6064, 0.4718], ["O", 0.3543, 0.3073, 0.4709], ["O", 0.2357, 0.4562, 0.9578], ["Hf", 0.9524, 0.4937, 0.2175], ["O", 0.0104, 0.3213, 0.1984], ["O", 0.436, 0.6071, 0.1078], ["O", 0.4798, 0.195, 0.6585], ["O", 0.0164, 0.4897, 0.7876], ["O", 0.2638, 0.766, 0.1463], ["O", 0.879, 0.7387, 0.0643], ["Hf", 0.6516, 0.813, 0.452], ["O", 0.0248, 0.23, 0.7764], ["O", 0.0825, 0.8935, 0.1951], ["N", 0.069, 0.7393, 0.9325], ["O", 0.7749, 0.8607, 0.8417], ["O", 0.3136, 0.112, 0.0682], ["In", 0.1903, 0.6604, 0.5717], ["In", 0.7287, 0.3806, 0.9957], ["In", 0.3601, 0.0579, 0.6974], ["O", 0.2585, 0.0633, 0.5342], ["In", 0.9734, 0.4687, 0.6055], ["O", 0.9344, 0.8774, 0.3762], ["N", 0.9329, 0.2915, 0.5708], ["O", 0.1944, 0.7796, 0.4283], ["O", 0.9702, 0.0747, 0.097], ["In", 0.3486, 0.4206, 0.6587], ["O", 0.672, 0.235, 0.4433], ["In", 0.4581, 0.515, 0.9518], ["Hf", 0.4928, 0.1099, 0.0458], ["In", 0.1965, 0.6298, 0.9987], ["O", 0.0052, 0.6626, 0.2778], ["O", 0.2259, 0.7686, 0.7046], ["O", 0.5509, 0.6223, 0.7982], ["O", 0.4744, 0.0988, 0.8579], ["In", 0.3323, 0.9002, 0.4656], ["Hf", 0.0976, 0.1636, 0.6325], ["O", 0.8487, 0.393, 0.3357], ["In", 0.749, 0.5253, 0.4063], ["In", 0.6062, 0.6249, 0.1784], ["O", 0.1465, 0.5397, 0.1639], ["Hf", 0.9789, 0.2776, 0.3928], ["O", 0.7904, 0.5025, 0.5799], ["O", 0.7808, 0.2733, 0.1331], ["O", 0.635, 0.0151, 0.0013], ["In", 0.4214, 0.7758, 0.0177], ["O", 0.5617, 0.2664, 0.9863], ["N", 0.667, 0.7859, 0.2718], ["O", 0.1928, 0.479, 0.5794], ["In", 0.2555, 0.1589, 0.3782], ["Hf", 0.6547, 0.5292, 0.6834], ["O", 0.0124, 0.6333, 0.5491], ["O", 0.6073, 0.7624, 0.0383], ["Hf", 0.9424, 0.2371, 0.0571], ["O", 0.2655, 0.3133, 0.2678], ["O", 0.8432, 0.27, 0.9148], ["O", 0.4714, 0.7783, 0.4252], ["Hf", 0.8832, 0.9483, 0.7297], ["Hf", 0.9345, 0.7865, 0.5234], ["In", 0.8422, 0.2544, 0.7336], ["Hf", 0.8487, 0.7574, 0.2465], ["Hf", 0.2246, 0.4161, 0.4099], ["Hf", 0.1474, 0.8713, 0.818], ["O", 0.7935, 0.5821, 0.2255], ["O", 0.351, 0.6514, 0.895], ["O", 0.634, 0.5254, 0.0145], ["In", 0.7675, 0.0897, 0.5243], ["Hf", 0.9813, 0.8863, 0.0346], ["O", 0.1571, 0.9468, 0.9992], ["O", 0.7945, 0.859, 0.5932], ["In", 0.6412, 0.9212, 0.1553], ["N", 0.1093, 0.2628, 0.9881], ["N", 0.7496, 0.0918, 0.714], ["O", 0.6129, 0.6665, 0.5622], ["O", 0.5779, 0.5363, 0.3446], ["Hf", 0.1791, 0.6844, 0.2772], ["O", 0.0799, 0.1306, 0.3247], ["O", 0.3703, 0.6319, 0.6169], ["O", 0.1379, 0.2651, 0.4847], ["O", 0.7815, 0.6037, 0.8167], ["In", 0.7066, 0.2023, 0.2731], ["O", 0.4364, 0.9303, 0.107], ["O", 0.0588, 0.446, 0.3722], ["In", 0.6351, 0.9956, 0.8228], ["In", 0.1893, 0.3613, 0.1175], ["O", 0.5767, 0.1032, 0.2021], ["O", 0.9605, 0.0584, 0.6015], ["O", 0.8412, 0.9227, 0.1701], ["O", 0.8581, 0.1332, 0.356], ["O", 0.9187, 0.471, 0.0416]]}, "structure_after_r2scan": {"lattice_angstrom": [[11.488, -0.291, -0.29], [-0.291, 11.538, 0.091], [-0.29, 0.091, 11.643]], "sites_fractional": [["O", 0.6558, 0.9838, 0.4517], ["O", 0.3251, 0.8754, 0.8651], ["O", 0.9763, 0.9501, 0.8757], ["O", 0.3134, 0.0039, 0.3097], ["Hf", 0.2702, 0.9513, 0.1486], ["Hf", 0.5366, 0.2701, 0.8169], ["Hf", 0.4046, 0.7627, 0.7454], ["In", 0.9444, 0.608, 0.9047], ["O", 0.5439, 0.8331, 0.8473], ["O", 0.8099, 0.6936, 0.433], ["N", 0.5093, 0.4618, 0.5853], ["In", 0.1826, 0.1138, 0.9314], ["O", 0.6744, 0.3669, 0.766], ["O", 0.4282, 0.907, 0.6381], ["O", 0.2161, 0.2976, 0.7273], ["In", 0.5285, 0.2975, 0.5165], ["Hf", 0.6928, 0.7233, 0.9004], ["O", 0.4241, 0.3901, 0.829], ["N", 0.1816, 0.0506, 0.7625], ["Hf", 0.1183, 0.3637, 0.843], ["O", 0.3018, 0.5737, 0.3732], ["Hf", 0.9732, 0.0059, 0.2647], ["O", 0.011, 0.8399, 0.6852], ["Hf", 0.4691, 0.6099, 0.4726], ["O", 0.3526, 0.3044, 0.4728], ["O", 0.2287, 0.4577, 0.9608], ["Hf", 0.9482, 0.4911, 0.2137], ["O", 0.0036, 0.3203, 0.197], ["O", 0.4246, 0.6134, 0.0938], ["O", 0.4635, 0.2105, 0.6647], ["O", 0.0109, 0.4829, 0.782], ["O", 0.2661, 0.7683, 0.1584], ["O", 0.8539, 0.7405, 0.999], ["Hf", 0.6558, 0.8176, 0.4553], ["O", 0.0136, 0.2254, 0.7782], ["O", 0.0915, 0.9047, 0.1978], ["N", 0.0818, 0.7339, 0.9448], ["O", 0.7581, 0.8601, 0.8163], ["O", 0.3232, 0.1124, 0.066], ["In", 0.194, 0.6573, 0.5724], ["In", 0.7335, 0.3944, 0.995], ["In", 0.3537, 0.0541, 0.7037], ["O", 0.2641, 0.0521, 0.5337], ["In", 0.9665, 0.4625, 0.5979], ["O", 0.9423, 0.8723, 0.3795], ["N", 0.9272, 0.2829, 0.5672], ["O", 0.2015, 0.7746, 0.4278], ["O", 0.955, 0.0678, 0.0951], ["In", 0.3485, 0.4002, 0.6557], ["O", 0.6661, 0.2398, 0.4431], ["In", 0.4596, 0.5256, 0.9402], ["Hf", 0.5027, 0.1099, 0.0461], ["In", 0.2173, 0.6311, 0.013], ["O", 0.0047, 0.6634, 0.2618], ["O", 0.2232, 0.769, 0.7046], ["O", 0.5571, 0.6227, 0.7999], ["O", 0.4809, 0.0977, 0.8578], ["In", 0.3439, 0.9029, 0.4671], ["Hf", 0.0898, 0.1682, 0.6393], ["O", 0.8408, 0.3856, 0.3322], ["In", 0.7437, 0.5143, 0.4046], ["In", 0.5958, 0.6277, 0.1801], ["O", 0.1466, 0.536, 0.1693], ["Hf", 0.9795, 0.2714, 0.3871], ["O", 0.7834, 0.4935, 0.5786], ["O", 0.78, 0.2782, 0.1274], ["O", 0.6451, 0.0188, 0.0039], ["In", 0.4369, 0.7929, 0.9984], ["O", 0.5643, 0.271, 0.9907], ["N", 0.6686, 0.7889, 0.2794], ["O", 0.2007, 0.4772, 0.5745], ["In", 0.255, 0.1558, 0.3847], ["Hf", 0.657, 0.5396, 0.6841], ["O", 0.013, 0.6312, 0.5515], ["O", 0.6154, 0.7625, 0.0492], ["Hf", 0.9328, 0.2296, 0.0568], ["O", 0.2601, 0.3135, 0.2722], ["O", 0.8387, 0.2795, 0.9143], ["O", 0.4748, 0.7848, 0.4281], ["Hf", 0.8788, 0.9478, 0.7261], ["Hf", 0.9403, 0.7863, 0.5306], ["In", 0.8332, 0.2574, 0.7361], ["Hf", 0.8462, 0.7479, 0.2674], ["Hf", 0.2253, 0.4143, 0.409], ["Hf", 0.1477, 0.8664, 0.8197], ["O", 0.7896, 0.5791, 0.2262], ["O", 0.3488, 0.6572, 0.8848], ["O", 0.6332, 0.5318, 0.0178], ["In", 0.7739, 0.1025, 0.5236], ["Hf", 0.9835, 0.8738, 0.0308], ["O", 0.1593, 0.9453, 0.0007], ["O", 0.7994, 0.8523, 0.5872], ["In", 0.6488, 0.922, 0.1579], ["N", 0.1015, 0.2575, 0.9911], ["N", 0.7507, 0.0881, 0.7123], ["O", 0.6187, 0.6701, 0.5639], ["O", 0.5716, 0.5406, 0.3454], ["Hf", 0.1826, 0.6823, 0.2791], ["O", 0.0796, 0.1321, 0.3214], ["O", 0.3765, 0.6505, 0.6099], ["O", 0.1338, 0.2598, 0.4876], ["O", 0.7822, 0.6004, 0.8114], ["In", 0.7107, 0.2201, 0.2749], ["O", 0.4434, 0.931, 0.1082], ["O", 0.0572, 0.444, 0.3711], ["In", 0.6334, 0.9947, 0.8244], ["In", 0.1848, 0.361, 0.1199], ["O", 0.5886, 0.1035, 0.2013], ["O", 0.9556, 0.0533, 0.5951], ["O", 0.8544, 0.8912, 0.1643], ["O", 0.8565, 0.1296, 0.3465], ["O", 0.9126, 0.4815, 0.0408]]}, "run_times": ["r²SCAN and HSE06 on the channel's crystal in our DFT code (4 atoms): 11 s on 16 vCPUs (Intel Xeon).", "melt, quench and vibrations of the glass with PET-MAD, 6 runs (112 atoms): 1,562 to 2,369 s each on 4 vCPUs (AMD EPYC, Intel Xeon).", "r²SCAN relaxation of the glass in our DFT code, 6 runs (112 atoms): 341 to 787 s each on 16 vCPUs (Intel Xeon).", "levels of the glass in our DFT code, once with HSE06 and twice with dielectric-dependent PBE0, 6 runs (112 atoms): 690 to 1,390 s each on 16 vCPUs (Intel Xeon).", "melt and quench of the insulator on the channel with PET-MAD, 10 runs (294 atoms): 1,203 to 3,436 s each on 16 vCPUs (AMD EPYC).", "r²SCAN relaxation of the stack in our DFT code, 10 runs (384 atoms): 500 to 1,212 s each on 16 vCPUs (Intel Xeon)."]}